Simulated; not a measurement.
{"formula": "CaSc2HfO6", "space_group": "R3", "property": "refractive index and optical absorption", "method": {"name": "r²SCAN by independent particles, moved to HSE06's gap, without excitons, local fields, phonons or spin–orbit coupling", "program": "dft", "known_error": "In our tests on 54 crystals with direct gaps over 1.2 eV, it missed the refractive index measured below the gap by 3% on average, while Abbe numbers were about a quarter too high, and absorption near the edge was often only half the measured."}, "notes": ["The onsets share the error of HSE06's gap. In our tests on 19 crystals other than halides to which it gave over 6 eV, HSE06 missed the measured gap, mostly an edge of absorption, by 0.65 eV on average, and was usually too narrow.", "Coordinates of k are in the reciprocal axes of the conventional cell.", "The remaining notes are on the crystal's structure and ground state.", "The gap in r²SCAN is typically 20 to 30% too narrow, by our tests."], "values": {"refractive_index_at_long_wavelengths": 1.95, "electronic_permittivity": 3.8, "refractive_index_at_589_nm": 1.98, "refractive_index_at_589_nm_by_polarisation": {"across c": 2.0, "along c": 1.94}, "birefringence_at_long_wavelengths": 0.049, "birefringence_at_589_nm": 0.052, "abbe_number": 44, "onset_of_direct_absorption_at_1_per_μm_eV": 6.41, "onset_above_band_gap_eV": 0.07, "onset_of_direct_absorption_at_10_per_μm_eV": 6.49, "direct_absorption_at_589_nm_per_μm": 0, "efficiency_of_an_ideal_solar_cell_0.5_μm_thick_by_direct_absorption_percent": 0.0}, "structure": {"cell": {"a": 5.46, "c": 14.464}, "sites": [["Ca", "3a", 0, 0, 0], ["Sc", "3a", 0, 0, 0.2195], ["Sc", "3a", 0, 0, 0.7226], ["Hf", "3a", 0, 0, 0.5134], ["O", "9b", 0.02, 0.3501, 0.7888], ["O", "9b", 0.0764, 0.712, 0.2829]], "relaxed_in": "r²SCAN", "starting_structure": "a calculated one from the Alexandria database"}, "ground_state": {"method": "r²SCAN", "program": "dft", "energy_above_hull_meV_per_atom": 49, "magnetic_order": "none"}, "notes_on_the_results": {"notes": ["Every transition is moved up by 1.28 eV, which makes the least direct gap 6.41 eV, as in HSE06. The band gap in HSE06 is 6.34 eV, and without phonons nothing is absorbed between the two.", "The transition across r²SCAN's least direct gap, at a point near k = (0.5, −0.08, 0.33), is weak: its Kane energy 2|p|²/m is 0.30 eV, as a mean over polarisations (0.26 across c and 0.40 along c). The first transition at that point whose mean Kane energy is 1 eV or more lies 2.45 eV higher. But absorption is strong just above that gap, so the transition across the least direct gap doesn't describe the edge.", "Up to 13 eV, the mean ε₂, smoothed by 0.1 eV, has a peak of 5.7 at 9.6 eV."]}, "run_times": {"this_property": ["HSE06 single point with band energies (10 atoms, 50 k-points, bands at 4 k-points): 21 s on 16 vCPUs (AMD EPYC).", "r²SCAN single point with independent-particle optics (10 atoms, 5×5×5 k-mesh, 96 bands, k·p interpolation between the k-points): 37 s on 4 vCPUs (AMD EPYC).", "r²SCAN single point with independent-particle optics (10 atoms, 5×5×5 k-mesh, 1 k-point for the optics, 39 empty bands): 15 s on 4 vCPUs (AMD EPYC).", "Together these used 9.1 vCPU-minutes."]}}